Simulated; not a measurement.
{"formula": "La3Pt2Si3", "space_group": "Cmcm", "property": "orbital make-up of the electronic states", "method": {"name": "r²SCAN, with Löwdin's projections of the states", "program": "our DFT code", "known_error": "In our tests on 61 crystals, our DFT code and VASP agreed within 0.05 eV on a centre and 1 point on a share nine times in ten, but another choice of orbitals often changes a share by 10 to 60% of itself, and typically moves a centre by 0.1 eV, or by 0.3 for an early metal's d and 0.7 for a metal's p."}, "notes": ["Our DFT code projects the states on free atoms' orbitals, made orthogonal by Löwdin's method, and our own script averages over energy, so counts and shares are approximate.", "A shell's centre is the mean energy of the middle 80% of its filled states, over all its element's atoms, and its marks are the means around their 10% and 90% points. Its count includes its share of the bonds, so a formally empty shell has one too.", "Energies are from the Fermi level, and states are counted down to −12 eV, or −17 for La 5d and Si 3p. A shell may have gaps between its marks, so its centre is a mean and needn't be a level. Weight in a distant band can pull a mark far out, and the centre too.", "Densities of states are of both spins, and are converged to about 5%, except beside narrow peaks and in dips. Those at the Fermi level are averaged over about 0.1 eV, so beside a steep edge they take in its tail.", "The rest of the states lies in shells that aren't named, such as most elements' outer s, or in no orbital, as between the atoms. Most metals' empty p shells aren't projected on, so their neighbours' counts and shares take in part of that weight.", "The d shell of La is wide enough to take in part of the neighbours' states, so its weight in the filled states and at the Fermi level can be too high.", "The f shell of La is empty in the free atom, so its count is mixed in from other states, and its weight in the filled states and at the Fermi level depends much on the projection.", "These states are calculated without spin–orbit coupling, which would split Pt 5d."], "structure": {"cell": {"a": 4.285, "b": 11.17, "c": 15.609}, "sites": [["La", "4c", 0, 0.0688, 0.25], ["La", "8f", 0, 0.3548, 0.0934], ["Pt", "8f", 0, 0.359, 0.6178], ["Si", "4c", 0, 0.7757, 0.25], ["Si", "8f", 0, 0.0797, 0.0503]], "relaxed_in": "r²SCAN", "starting_structure": "a calculated one from the Alexandria database"}, "values": {"filled_shells": {"La 5d": {"electrons_per_atom": 2.1, "centre_eV": -2.53, "lower_mark_eV": -6.9, "upper_mark_eV": -0.3}, "La 4f": {"electrons_per_atom": 0.2, "centre_eV": -1.85, "lower_mark_eV": -4.8, "upper_mark_eV": -0.2}, "Pt 5d": {"electrons_per_atom": 8.9, "centre_eV": -3.71, "lower_mark_eV": -5.0, "upper_mark_eV": -2.1}, "Si 3p": {"electrons_per_atom": 3.0, "centre_eV": -2.56, "lower_mark_eV": -5.6, "upper_mark_eV": -0.5}}, "states_at_the_fermi_level_per_eV_per_atom": 0.37, "mean_states_per_eV_per_atom_in_ranges_from_the_fermi_level": {"−1.5 to 0 eV": 0.67, "−0.3 to 0 eV": 0.64, "0 to 0.3 eV": 0.34, "0 to 1.5 eV": 0.56}, "shares_at_the_fermi_level_percent": {"La 5d": 38, "Si 3p": 34, "Pt 5d": 13, "La 4f": 6, "the rest": 10}, "states_at_the_fermi_level_per_eV_per_atom_of_its_element": {"La 5d": 0.38, "La 4f": 0.058, "Pt 5d": 0.19, "Si 3p": 0.34}}, "ground_state": {"method": "r²SCAN", "program": "our DFT code", "energy_above_hull_meV_per_atom": 20, "magnetic_order": "none"}, "notes_on_the_results": {"notes": ["Within 1.5 eV of the Fermi level the density of states, per eV and atom and averaged over about 0.1 eV, is highest (0.83) at −1.30 eV. It stays above half of that from −1.88 to −0.03 eV, which reaches beyond those 1.5 eV. Within 1.5 eV of the Fermi level it is lowest (0.33) at +0.10 eV."]}, "run_times": {"this_property": ["Our DFT code, r²SCAN single point with density of states (16 atoms, 243 k-points, 1,280-point k-mesh for the density of states): 65 s on 16 vCPUs (AMD EPYC)."]}}